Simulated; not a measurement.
{"formula": "SrSiO3", "space_group": "Pm-3m", "property": "spin–orbit splittings at the band edges", "method": {"name": "r²SCAN with spin–orbit coupling", "program": "dft", "known_error": "In our tests on 11 semiconductors with no atom heavier than tellurium, r²SCAN's split-off energies were typically 5% under the measured ones (in Carrier and Wei, arXiv:cond-mat/0403409), while its gaps are usually too narrow, and its spin splittings have had only one test against measurement (Sakano et al., arXiv:1205.3005)."}, "notes": ["The bands, and so the gap, were made self-consistent with spin–orbit coupling, with no atom moved.", "The crystal has an inversion, which with time reversal keeps every level twofold, so no band's spins are split.", "The remaining notes are on the crystal's structure and ground state.", "The gap in r²SCAN is typically 20 to 30% too narrow, by our tests."], "caution": "The crystal's structure or ground state is in some doubt; see the notes after the results.", "values": {"r²SCAN_gap_without_the_coupling_eV": 3.77, "r²SCAN_gap_with_the_coupling_eV": 3.77, "valence_top_at": "R", "conduction_bottom_at": "Γ", "valence_split_off_energy_eV": 0.019, "valence_spin_splitting_meV": 0, "valence_spin_splitting_coefficient_α_eV_Å": 0, "conduction_spin_splitting_meV": 0, "conduction_spin_splitting_coefficient_α_eV_Å": 0}, "structure": {"cell": {"a": 3.658}, "sites": [["Sr", "1a", 0, 0, 0], ["Si", "1b", 0.5, 0.5, 0.5], ["O", "3c", 0, 0.5, 0.5]], "relaxed_in": "r²SCAN", "starting_structure": "a calculated one from the Materials Project"}, "ground_state": {"method": "r²SCAN", "program": "dft", "energy_above_hull_meV_per_atom": 278, "magnetic_order": "none"}, "notes_on_the_results": {"notes": ["Without the coupling, the valence edge at R is a threefold level. With it, the edge there is fourfold, counting spins, and a twofold level lies 19 meV lower, which is the split-off energy.", "Without the coupling, the conduction edge isn't a threefold level that lies clear of the other bands, so it gets no split-off energy.", "The remaining notes are on the crystal's structure and ground state.", "The crystal lies 278 meV per atom above another structure of this formula, a measured one (COD 2006166) in space group C2/c."]}, "run_times": {"this_property": ["r²SCAN+SOC single point with band energies (5 atoms, 256 k-points, with a search for the band edges): 16 s on 4 vCPUs (Intel Xeon)."]}}